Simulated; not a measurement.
{"formula": "BaCdSbF", "space_group": "P4/nmm", "property": "band gap under pressure", "method": {"name": "r²SCAN+rVV10, from cells of slightly less and more volume with the shape and atoms relaxed, at 0 K", "program": "dft", "known_error": "In our tests of r²SCAN on nine mostly stiff crystals without moments, the gap's dE/d ln V was on average 1.0 eV from the measured one and its dE/dP 7 meV per GPa, though a soft crystal's error per GPa can be many times that."}, "notes": ["The slopes leave out spin–orbit coupling, which can change them.", "The remaining notes are on the crystal's structure and ground state.", "Without spin–orbit coupling, a narrow gap in r²SCAN+rVV10 of a compound of Sb, Te, Hg or Tl can be too wide as well as too narrow.", "With spin–orbit coupling a gap in r²SCAN+rVV10 is usually too narrow, so it needn't be nearer the real one than the gap without."], "caution": "Some of these results are doubtful; see the notes after them.", "values": {"gap_slope_with_pressure_meV_per_GPa": -16.7, "gap_slope_with_log_volume_eV": 0.74, "least_direct_gap_slope_with_log_volume_eV": 0.74, "hydrostatic_bulk_modulus_GPa": 44.0}, "structure": {"origin_choice": 2, "cell": {"a": 4.595, "c": 9.659}, "sites": [["Ba", "2c", 0.25, 0.25, 0.3601], ["Cd", "2a", 0.75, 0.25, 0], ["Sb", "2c", 0.25, 0.25, 0.8126], ["F", "2b", 0.75, 0.25, 0.5]], "relaxed_in": "r²SCAN+rVV10", "starting_structure": "a measured one from the Crystallography Open Database"}, "ground_state": {"method": "r²SCAN+rVV10", "program": "dft", "energy_above_hull_meV_per_atom": 0, "band_gap_eV": 0.56, "band_gap_with_spin_orbit_eV": 0.36, "magnetic_order": "none"}, "notes_on_the_results": {"notes": ["With 2% less and more volume (steps of 0.02 in ln V), and the shape and atoms relaxed, the pressure changes by +0.92 and −0.84 GPa, which is a bulk modulus of 44.0 GPa. Each 1% of volume changes a by 0.20% and c by 0.60%.", "The r²SCAN+rVV10 gap changes by −16 meV when squeezed and by +13 meV when stretched, so dE/d ln V is 0.74 eV and dE/dP is −16.7 meV per GPa.", "The gap stays direct, so the least direct gap has nearly the same slope.", "A slope of under 1 eV in the volume is within the method's error, so even its sign is unsure."]}, "run_times": {"this_property": ["r²SCAN+rVV10 relaxation in a fixed cell, 5 runs (8 atoms, 192 k-points): from 7 s (1 step) to 11 s (3 steps) on 16 vCPUs (AMD EPYC), summing to 44 s.", "r²SCAN+rVV10 single point with band energies, 3 runs (8 atoms, bands at 30 k-points): from 13 s (100 k-points) to 14 s (128 k-points) on 4 vCPUs (AMD EPYC), summing to 40 s.", "Together these used 14 vCPU-minutes."]}}